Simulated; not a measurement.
{"formula": "C28H32NiP2S2", "space_group": "P-1", "property": "Bader charges", "method": {"name": "r²SCAN+rVV10, with Bader's analysis of the density", "program": "our DFT code", "known_error": "In our tests on over 100 crystals, our DFT code's and VASP's mean charges of an element differed by 0.01 e in the median, and by about 0.3 e at most, in perchlorates, where our DFT code's match a calculation with all the electrons."}, "notes": ["Sites are numbered by element in the order of the structure's list, and are given only where an element's atoms differ by 0.05 e or more.", "A Bader charge is not an oxidation state: in a salt it's usually smaller, and in an alloy it also counts how the atoms share the space.", "Our own script averages the atoms' charges, and gives any maximum of the density on a bond between two like atoms of a non-metal or metalloid to those atoms.", "The remaining notes are on the crystal's structure and ground state.", "In a crystal of molecules, the gap in r²SCAN+rVV10 was typically 35 to 45% narrower than by G₀W₀ in our tests."], "structure": {"cell": {"a": 7.936, "b": 8.811, "c": 9.91, "alpha": 89.91, "beta": 110.73, "gamma": 101.73}, "sites": [["Ni", "1a", 0, 0, 0], ["C", "2i", 0.051, 0.0847, 0.6693], ["C", "2i", 0.0606, 0.689, 0.6652], ["C", "2i", 0.1048, 0.7693, 0.7996], ["C", "2i", 0.1787, 0.7789, 0.2314], ["C", "2i", 0.1927, 0.6271, 0.2061], ["C", "2i", 0.198, 0.6713, 0.6141], ["C", "2i", 0.2181, 0.3343, 0.882], ["C", "2i", 0.2914, 0.8266, 0.8839], ["C", "2i", 0.3376, 0.8889, 0.3112], ["C", "2i", 0.3626, 0.5854, 0.2638], ["C", "2i", 0.3827, 0.7332, 0.6962], ["C", "2i", 0.4279, 0.8095, 0.8312], ["C", "2i", 0.4808, 0.3057, 0.6537], ["C", "2i", 0.4933, 0.1533, 0.6311], ["P", "2i", 0.038, 0.1574, 0.8362], ["H", "2i", 0.0397, 0.176, 0.5942], ["H", "2i", 0.0606, 0.016, 0.3793], ["H", "2i", 0.0837, 0.3561, 0.3998], ["H", "2i", 0.0723, 0.5398, 0.1428], ["H", "2i", 0.1816, 0.0494, 0.6925], ["H", "2i", 0.1608, 0.6127, 0.508], ["H", "2i", 0.1883, 0.4104, 0.7932], ["H", "2i", 0.2292, 0.3959, 0.9809], ["H", "2i", 0.3279, 0.8851, 0.9899], ["H", "2i", 0.3493, 0.3028, 0.8971], ["H", "2i", 0.329, 1.0085, 0.327], ["H", "2i", 0.3712, 0.4669, 0.2441], ["H", "2i", 0.3492, 0.3398, 0.6089], ["H", "2i", 0.3722, 0.066, 0.5693], ["H", "2i", 0.4281, 0.1423, 0.1044], ["H", "2i", 0.4897, 0.7235, 0.6547], ["S", "2i", 0.0772, 0.2087, 0.1459]], "relaxed_in": "r²SCAN+rVV10", "starting_structure": "a measured one from the Crystallography Open Database"}, "values": {"mean_charges_e": {"Ni": 0.39, "C": -0.19, "P": 1.86, "H": 0.05, "S": -0.3}, "charges_of_unlike_sites_e": {"C1": -0.67, "C2": -0.04, "C3": -0.17, "C4": -0.65, "C5": -0.04, "C6": -0.06, "C7": -0.69, "C8": -0.03, "C9": -0.04, "C10": -0.04, "C11": -0.04, "C12": -0.05, "C13": -0.05, "C14": -0.04}, "mean_basin_volumes_Å3": {"Ni": 14.4, "C": 11.7, "P": 10.4, "H": 6.6, "S": 25.2}}, "ground_state": {"method": "r²SCAN+rVV10", "program": "our DFT code", "energy_above_hull_meV_per_atom": 132, "magnetic_order": "none"}, "run_times": {"this_property": ["Our DFT code, r²SCAN+rVV10 single point with Bader charges (65 atoms, 75 k-points): 73 s on 16 vCPUs (Intel Xeon)."]}}